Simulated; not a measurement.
{"formula": "SrV13O18", "space_group": "P1", "property": "pair of antisites", "of": {"defect": "Sr and V on each other's sites", "charge": 0}, "method": {"name": "r²SCAN+U (U = 1 eV on V) supercell, relaxed in a fixed cell", "program": "dft", "known_error": "It wasn't checked against measurement; in our tests larger cells changed it by up to 0.52 eV, and may change it by more where the two atoms aren't neighbours or leave their sites."}, "notes": ["Those differ slightly, which adds to the error of any difference between the runs, and can by itself fail a check.", "Only the neutral defect was calculated, though in a crystal with a gap a charged one may cost less.", "An element's sites are numbered in the order in which the structure lists them.", "The remaining notes are on the crystal's structure and ground state.", "In our tests on oxides, the gap in r²SCAN with a U missed measured ones by 0.5 eV on average, and was about as often too wide as too narrow.", "r²SCAN+U can choose the wrong magnetic order, or give one to a crystal that really has none.", "With a U, an order of the d orbitals can distort a crystal far more than it really does."], "structure": {"cell": {"a": 7.136, "b": 7.753, "c": 7.77, "alpha": 110.53, "beta": 107.2, "gamma": 108.67}, "sites": [["Sr", "1a", 0, 0, 0], ["V", "1a", 0.0537, 0.1978, 0.4991], ["V", "1a", 0.1024, 0.6746, 0.1858], ["V", "1a", 0.234, 0.6434, 0.584], ["V", "1a", 0.329, 0.5727, 0.943], ["V", "1a", 0.3662, 0.0501, 0.619], ["V", "1a", 0.4249, 0.5103, 0.3079], ["V", "1a", 0.4872, 0.9987, 0.989], ["V", "1a", 0.5568, 0.4887, 0.6765], ["V", "1a", 0.6064, 0.9557, 0.368], ["V", "1a", 0.6492, 0.4276, 0.052], ["V", "1a", 0.7453, 0.3729, 0.4178], ["V", "1a", 0.8635, 0.3087, 0.7937], ["V", "1a", 0.9244, 0.8115, 0.4909], ["O", "1a", 0.0399, 0.4603, 0.6765], ["O", "1a", 0.0878, 0.9371, 0.3538], ["O", "1a", 0.1522, 0.4205, 0.0463], ["O", "1a", 0.2012, 0.9016, 0.7418], ["O", "1a", 0.255, 0.3772, 0.4229], ["O", "1a", 0.3149, 0.828, 0.1012], ["O", "1a", 0.3624, 0.3302, 0.7753], ["O", "1a", 0.3889, 0.7817, 0.4429], ["O", "1a", 0.4591, 0.2623, 0.1531], ["O", "1a", 0.5135, 0.7357, 0.8428], ["O", "1a", 0.5809, 0.2197, 0.5377], ["O", "1a", 0.6148, 0.6808, 0.2202], ["O", "1a", 0.6596, 0.1625, 0.8771], ["O", "1a", 0.7246, 0.6392, 0.5692], ["O", "1a", 0.7694, 0.1123, 0.2525], ["O", "1a", 0.8339, 0.5682, 0.9308], ["O", "1a", 0.8835, 0.0635, 0.63], ["O", "1a", 0.9389, 0.5455, 0.3219]], "relaxed_in": "r²SCAN+U (U = 1 eV on V)", "starting_structure": "a calculated one from the Materials Project"}, "values": {"energy_to_exchange_two_nearby_atoms_eV": null}, "ground_state": {"method": "r²SCAN+U", "program": "dft", "energy_above_hull_meV_per_atom": 4, "magnetic_order": "antiferromagnetic"}, "notes_on_the_results": {"notes": ["Its energy isn't settled. The relaxation of one of its forms didn't finish, and that may lie lower than the rest. In a supercell of 128 atoms that repeats every 8.7 Å, the calculation gave 4.51 eV for the exchange of Sr–V13 (3.50 Å). Relaxed again without the swap, the supercell stays 0.12 eV above the undistorted crystal, so the swap is set against the undistorted one, with only 0.05 eV taken off for that. A lone swap's energy in this crystal may be very different, so nothing here counts as a value. A learned potential (PET-OMat) finds the crystal itself ready to distort, which may be its own error, so DFT started from the undistorted crystal. Other minima weren't looked for, and one may be lower. Sr–V12 (3.54 Å) doesn't count, since on relaxing one of the two atoms goes back to its own site. But the exchange of Sr–V12 (3.54 Å) then leaves another defect, with an atom of V 2.8 Å from the nearest V site. That takes only about 3.0 eV, on the relaxation's k-points and with no further check, so the crystal may disorder more easily than its swap suggests.", "The remaining notes are on the crystal's structure and ground state.", "The crystal's relaxation began in space group R-3 with 32 atoms in the primitive cell, and didn't keep that symmetry."]}, "run_times": {"this_property": ["The learned potential PET-OMat, relaxations of a supercell with an antisite pair, 2 runs (128 atoms): 39 s (1 defect position) and 2.3 min (26 defect positions) on 16 vCPUs.", "r²SCAN+U relaxation in a fixed cell, 23 runs (128 atoms, 8 k-points, spin-polarised): from 6.9 min (7 steps) to 31 min (37 steps) on 16 vCPUs (AMD EPYC), summing to 7.5 h.", "r²SCAN+U single point, 28 runs (128 atoms, spin-polarised): from 3.4 min (8 k-points) to 20 min (36 k-points) on 16 vCPUs (AMD EPYC), summing to 2.8 h.", "r²SCAN+U relaxation in a fixed cell, unfinished (128 atoms, 8 k-points, spin-polarised): 5.0 h on 16 vCPUs (AMD EPYC).", "r²SCAN+U relaxation in a fixed cell, unconverged, 2 runs (128 atoms, 8 k-points, spin-polarised): 50 min (63 steps) and 58 min (61 steps) on 16 vCPUs (AMD EPYC).", "r²SCAN+U single point, 2 runs (64 atoms, spin-polarised): 69 s (16 k-points) and 3.9 min (72 k-points) on 16 vCPUs (AMD EPYC).", "r²SCAN+U single point (128 atoms, 8 k-points, spin-polarised): 33 min on 16 vCPUs (AMD EPYC).", "r²SCAN+U relaxation in a fixed cell, 7 runs (128 atoms, 8 k-points, spin-polarised): from 14 min (12 steps) to 25 min (29 steps) on 16 vCPUs (AMD EPYC), summing to 2.2 h.", "Together these used 320 vCPU-hours.", "Its runs, timed or not, include those on the perfect crystal."]}}